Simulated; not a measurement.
{"formula": "BaY2Te4", "space_group": "Pnma", "property": "point defect", "of": {"defect": "interstitial H"}, "method": {"name": "r²SCAN+rVV10 supercell at one k-point, searched from several starting structures in PBEsol, corrected for its size, and set against HSE06's band edges", "program": "VASP 6.6.1, with our DFT code for the band edges and the permittivity, and pydefect 0.10.1 for the correction", "known_error": "Hydrogen's levels were 0.07 eV from measured ones on average in eight semiconductors; formation energies were 0.5 eV off for Schottky and Frenkel pairs, nearly all in halides, and a like calculation of neutral oxygen vacancies was 0.8 eV off."}, "notes": ["Charges from +1 to −1 were calculated, in a supercell of 84 atoms whose images lie 13.4 Å apart. There, at one mean-value k-point, away from Γ, VASP relaxed eleven defect structures with PBEsol, and then, with r²SCAN+rVV10, the best at each charge that the defect held. A relaxation stops, often at its first step in the second functional, once it is predicted to gain under 4 meV more in the first or 8 meV in the second, and that gain is counted. One that runs out of steps may have up to 50 meV left. The size correction (after Kumagai and Oba) uses a static permittivity of 14.2 to 15.8 by axis.", "H₂ is taken as no richer than at 1000 K and 1 bar, and all else is at 0 K.", "Only its likeliest places were calculated, so a lower one may have been missed. Only the nearest neighbours are listed, so longer bonds may be left out.", "The remaining notes are on the crystal's structure and ground state.", "Without spin–orbit coupling, a narrow gap in r²SCAN+rVV10 of a compound of Sb, Te, Hg or Tl can be too wide as well as too narrow.", "With spin–orbit coupling a gap in r²SCAN+rVV10 is usually too narrow, so it needn't be nearer the real one than the gap without."], "caution": "The crystal's structure or ground state is in some doubt; see the notes after the results.", "structure": {"cell": {"a": 13.708, "b": 4.458, "c": 16.193}, "sites": [["Ba", "4c", 0.2385, 0.25, 0.1695], ["Y", "4c", 0.059, 0.25, 0.3906], ["Y", "4c", 0.0815, 0.25, 0.9036], ["Te", "4c", 0.0914, 0.25, 0.5765], ["Te", "4c", 0.2956, 0.25, 0.8387], ["Te", "4c", 0.3723, 0.25, 0.5292], ["Te", "4c", 0.4726, 0.25, 0.284]], "relaxed_in": "r²SCAN+rVV10", "starting_structure": "a measured one from the Crystallography Open Database"}, "values": {"host_band_gap_eV": 1.41, "stable_charges": [1, -1], "transition_levels": [{"charges": "+1/-1", "above_valence_band_eV": 0.7, "below_conduction_band_eV": 0.71}], "formation_energy_with_fermi_level_at_valence_band_top_eV": {"+1": 1.21, "-1": 2.61}, "formation_energy_with_fermi_level_in_mid_gap_eV": 1.91, "growth_for_these_energies": {"favours_the_defect": "most", "chemical_potentials_from_elements_at_0_K_eV": {"H": -0.71}, "in_equilibrium_with": ["H₂ gas at 1000 K and 1 bar"]}}, "ground_state": {"method": "r²SCAN+rVV10", "program": "our DFT code", "energy_above_hull_meV_per_atom": 0, "magnetic_order": "none"}, "notes_on_the_results": {"notes": ["Aligned by the mean electrostatic potential, HSE06's valence-band top lies 0.22 eV below r²SCAN+rVV10's, and its conduction-band bottom 0.11 eV above r²SCAN+rVV10's, whose gap is 1.08 eV with the supercell's settings. These values leave out spin–orbit coupling, which narrows the ground state's gap by 0.20 eV. Unless it is said below, a deep level stays put while those edges move, so its depth changes by that edge's shift.", "The level (+1/−1) takes more than one electron at once (negative U), and there the charge 0 lies 0.30 eV higher with its hole self-trapped (and its self-interaction taken out).", "At a charge of +1, it has 1 Te at 1.75 Å. At a charge of −1, it has 2 Y at 2.11 Å.", "The following capture's numbers are only for information, and aren't settled, since one of its two states is never stable. At a charge of 0 the defect can capture an electron from the conduction-band bottom, which frees 1.01 eV. The atoms then move, by 5.2 amu^½ Å in mass-weighted distance, and give 0.62 eV to phonons, so the emission peaks at 0.39 eV. Of that relaxation, 0.08 eV is the correction for the cell's size, mostly for the ions' polarisation beyond it. The motion and its forces are only those within the cell. By the forces that set off that motion, the phonons' mean energy is 49 meV, and so the Huang–Rhys factor is 13. That makes the band 0.41 eV wide at half its height in the cold, and 0.48 eV at 300 K. The two states' parabolas cross 0.06 eV up, which is the classical barrier to capture without light. Any error in HSE06's gap passes into these energies. This capture is at the level (0/−1), 0.39 eV above the valence-band top and 1.01 eV below the conduction-band bottom. That isn't among the levels above, since the state at a charge of 0 misses being stable by 0.30 eV where it comes nearest. In that state the hole traps itself. 26% of its orbital is on one Te, with 26% in all on two Y, 12% on one H and 13% in all on two more Te, up to 4.7 Å away. The first Te's 3 bonds to Y, of 3.07 Å, lengthen by between 0.00 and 0.10 Å, and its 2 bonds to Ba, of 3.44 Å, lengthen by 0.08 Å. At one H, the angle between its two bonds opens from 125° to 144°.", "With the Fermi level at the valence-band top, the formation energy is 2.22 eV at a charge of 0. By these runs that charge is never stable.", "The remaining notes are on the crystal's structure and ground state.", "The ground state's band edges weren't searched for again with spin–orbit coupling, so its gap with that may be too wide."]}, "run_times": {"this_property": ["Our DFT code, r²SCAN single point (28 atoms, 12 k-points): 37 s on 4 vCPUs (AMD EPYC).", "Our DFT code, r²SCAN single point (28 atoms, 60 k-points): 29 s on 16 vCPUs (AMD EPYC).", "Our DFT code, r²SCAN single point with band energies, 2 runs (28 atoms, 12 k-points): 16 s (bands at 7 k-points) and 62 s (bands at 76 k-points) on 16 vCPUs (AMD EPYC).", "Our DFT code, HSE06 single point with band energies (28 atoms, 6 k-points, bands at 2 k-points): 6.2 min on 32 vCPUs (Intel Xeon).", "Our DFT code, r²SCAN single point with band energies (28 atoms, 24 k-points, bands at 4 k-points): 62 s on 4 vCPUs (Intel Xeon Platinum 8259CL).", "Our DFT code, r²SCAN DFPT Γ-point phonons, permittivity and Born charges with their ground state (28 atoms, 24 k-points, further k-points of its own for the field's response): 13 s on one H100 GPU.", "pydefect, finite-size charge corrections, 18 runs: 2 to 5 s each on 4 vCPUs (AMD EPYC), summing to 54 s.", "Its runs, timed or not, include those on the perfect crystal, and any on an element, but not those behind its hull of competing phases."]}}